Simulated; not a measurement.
{"formula": "CoIrSb2", "space_group": "P-3m1", "property": "relaxed structure and formation energy", "method": {"name": "r²SCAN", "program": "our DFT code", "known_error": "On magnetic metals in our tests, it missed measured formation enthalpies by 0.08 eV per atom and volumes by 2% on average. Its competing phases and elements may have used any of our builds. Put on one zero, their energies agreed within 0.13 meV per atom in nine of ten, but about one magnetic run in fifty ended in another state."}, "notes": ["A learned potential took the relaxation's first steps, and DFT finished it. No distortion of lower symmetry was looked for, except any that an order of spins or orbitals brings, so the crystal may be unstable against one.", "The values with spin–orbit coupling rest on a further run, with no atom moved and the spins started along c. All the others leave it out. In our tests on six compounds, our DFT code and VASP differed by 0.01 eV per atom on average in the coupling's effect on the formation energy.", "The hull is built from a list of measured and predicted phases of these elements, in the same method. Most of those were relaxed by a learned potential and then loosely by DFT, which in a few left the potential's cell as it was.", "In our tests the cohesive energies of 22 transition metals missed by 0.4 eV per atom on average, and a compound carries its elements' errors in proportion.", "The states at the Fermi level are averaged over about 0.1 eV.", "Our list of phases has no other structure of this formula, so none was compared.", "r²SCAN puts the magnetic metals Cr, Fe and Co too low in energy beside many of their compounds, so one that has been made can seem unstable, most of all where that element is among its competing phases. In our tests, the formation energies of CoSb, Co₂P, Zr₂Co, HfCo₂, FeGe, FeSi and Cr₃Si lay about 0.1 to 0.2 eV per atom above measured ones, but those of Pt's alloys with Cr or Fe (CrPt₃, FePt, FePt₃ and Fe₃Pt) lay about as far below."], "caution": "Some of these results are doubtful; see the notes after them.", "values": {"formation_energy_eV_per_atom": -0.147, "energy_above_hull_meV_per_atom": 179, "cohesive_energy_eV_per_atom": 4.38, "band_gap_eV": 0.0, "states_at_fermi_level_per_eV_per_atom": 0.48, "unenhanced_sommerfeld_coefficient_mJ_per_K2_per_mol_of_atoms": 1.14, "density_g_per_cm3": 11.31, "volume_Å3_per_atom": 18.15, "magnetic_order": "antiferromagnetic", "kind_of_order_is_decided_in_this_method": true, "net_moment_μB_per_formula_unit": 0.0, "formation_energy_with_spin_orbit_eV_per_atom": -0.134, "band_gap_with_spin_orbit_eV": 0.0, "states_at_fermi_level_with_spin_orbit_per_eV_per_atom": 0.51, "dimensions_of_bonding": 3, "is_polar": false, "nearest_neighbours_Å": {"Co–Sb": 2.61, "Co–Ir": 2.67}, "neighbours": {"Co": "6 Sb at 2.61 Å and 2 Ir at 2.67 Å", "Ir": "2 Co at 2.67 Å and 6 Sb at 2.68 Å", "Sb": "3 Co at 2.61 Å and 3 Ir at 2.68 Å"}, "shortest_distances_of_other_pairs_Å": {"Sb–Sb": 3.41, "Co–Co": 3.96, "Ir–Ir": 3.96}, "lowest_mixture_of_other_formulas": [{"formula": "IrSb2", "space_group": "P2_1/c", "share_of_atoms": 0.75, "formation_energy_eV_per_atom": -0.434, "structure_is_from": "the Materials Project"}, {"formula": "Co", "share_of_atoms": 0.25}], "energy_above_that_mixture_meV_per_atom": 179}, "structure": {"cell": {"a": 3.964, "c": 5.335}, "sites": [["Co", "1a", 0, 0, 0], ["Ir", "1b", 0, 0, 0.5], ["Sb", "2d", "1/3", "2/3", 0.2368]], "relaxed_in": "r²SCAN", "before_relaxation": {"source": "a calculated one from the Alexandria database", "space_group": "P-3m1", "cell": {"a": 3.983, "c": 5.371}, "sites": [["Co", "1a", 0, 0, 0], ["Ir", "1b", 0, 0, 0.5], ["Sb", "2d", "1/3", "2/3", 0.2354]]}}, "notes_on_the_results": {"notes": ["The formation energy is relative to ferromagnetic fcc Co (lower in r²SCAN than its usual form), fcc Ir and rhombohedral Sb.", "Only some starts reach its moments, and DFT often gives such a metal moments that the real one lacks, so this one's may not be real."]}, "run_times": {"relaxation_and_ground_state": ["The learned potential PET-OMat, first guess at the structure, which DFT may not use (4 atoms): 10 s on 4 vCPUs (AMD EPYC).", "Our DFT code, r²SCAN single point, 9 runs: from 5 s (4 atoms, 486 k-points, light settings) to 16 s (8 atoms, 243 k-points, spin-polarised, light settings) on 4 vCPUs, summing to 73 s.", "Our DFT code, r²SCAN single point, 5 runs (spin-polarised): from 10 s (8 atoms, 288 k-points, light settings) to 69 s (8 atoms, 1,944 k-points) on 16 vCPUs (AMD EPYC), summing to 2.9 min.", "Our DFT code, r²SCAN relaxation, 2 runs (4 atoms, 700 k-points): 10 s (6 steps) and 12 s (7 steps) on 4 vCPUs (Intel Xeon).", "Our DFT code, r²SCAN relaxation, 4 runs: from 13 s (4 atoms, 3,888 k-points, 5 steps) to 29 s (8 atoms, 288 k-points, spin-polarised, 6 steps) on 16 vCPUs (AMD EPYC), summing to 74 s.", "Our DFT code, r²SCAN single point with band energies (8 atoms, 1,944 k-points, bands at 396 k-points, spin-polarised): 65 s on 16 vCPUs (AMD EPYC).", "Our DFT code, r²SCAN single point with density of states (8 atoms, 144 k-points, 1,152-point k-mesh for the density of states, spin-polarised): 13 s on 16 vCPUs (AMD EPYC).", "Our DFT code, r²SCAN+SOC single point with density of states (8 atoms, 144 k-points, 1,152-point k-mesh for the density of states): 67 s on 16 vCPUs (AMD EPYC).", "Together these used 1.9 vCPU-hours."]}}